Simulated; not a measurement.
{"formula": "CeP", "space_group": "Fm-3m", "property": "orbital make-up of the electronic states", "method": {"name": "r²SCAN+rVV10, with Löwdin's projections of the states", "program": "our DFT code", "known_error": "In our tests on 61 crystals, our DFT code and VASP agreed within 0.05 eV on a centre and 1 point on a share nine times in ten, but another choice of orbitals often changes a share by 10 to 60% of itself, and typically moves a centre by 0.1 eV, or by 0.3 for an early metal's d and 0.7 for a metal's p."}, "notes": ["Our DFT code projects the states on free atoms' orbitals, made orthogonal by Löwdin's method, and our own script averages over energy, so counts and shares are approximate.", "A shell's centre is the mean energy of the middle 80% of its filled states, over all its element's atoms, and its marks are the means around their 10% and 90% points. Its count includes its share of the bonds, so a formally empty shell has one too.", "Energies are from the Fermi level, and states are counted down to −12 eV, or −17 for Ce 5d and P 3p. A shell may have gaps between its marks, so its centre is a mean and needn't be a level. Weight in a distant band can pull a mark far out, and the centre too.", "Densities of states are of both spins, and are converged to about 5%, except beside narrow peaks and in dips. Those at the Fermi level are averaged over about 0.1 eV, so beside a steep edge they take in its tail.", "Most metals' empty p shells aren't projected on, so their neighbours' counts and shares take in part of that weight.", "The d shell of Ce is wide enough to take in part of the neighbours' states, so its weight in the filled states and at the Fermi level can be too high.", "These states are calculated without spin–orbit coupling, which would split Ce 4f.", "The remaining notes are on the crystal's structure and ground state.", "r²SCAN leaves the 4f electron of trivalent Ce at the Fermi level, which can make an insulator a metal. A partly filled 4f shell has several states in r²SCAN, and a calculation can end in one that is up to 0.1 eV per atom above the lowest.", "r²SCAN+rVV10 can give a metal moments that are too large, or that the real one lacks, and can choose the wrong order."], "caution": "The crystal's structure or ground state is in some doubt; see the notes after the results.", "values": {"filled_shells": {"Ce 5d": {"electrons_per_atom": 2.0, "centre_eV": null, "lower_mark_eV": null, "upper_mark_eV": -1.2}, "Ce 4f": {"electrons_per_atom": 1.1, "centre_eV": -0.35, "lower_mark_eV": -1.9, "upper_mark_eV": 0.0}, "P 3p": {"electrons_per_atom": 3.8, "centre_eV": -2.21, "lower_mark_eV": -3.2, "upper_mark_eV": -1.5}}, "states_at_the_fermi_level_per_eV_per_atom": 1.22, "mean_states_per_eV_per_atom_in_ranges_from_the_fermi_level": {"−1.5 to 0 eV": 0.54, "−0.3 to 0 eV": 1.53, "0 to 0.3 eV": 0.45, "0 to 1.5 eV": 2.42}, "shares_at_the_fermi_level_percent": {"Ce 4f": 91, "Ce 5d": 7, "P 3p": 1}, "states_at_the_fermi_level_per_eV_per_atom_of_its_element": {"Ce 5d": 0.16, "Ce 4f": 2.24, "P 3p": 0.036}}, "structure": {"cell": {"a": 5.895}, "sites": [["Ce", "4a", 0, 0, 0], ["P", "4b", 0.5, 0.5, 0.5]], "relaxed_in": "r²SCAN+rVV10", "starting_structure": "a measured one from the Crystallography Open Database"}, "ground_state": {"method": "r²SCAN+rVV10", "program": "our DFT code", "energy_above_hull_meV_per_atom": 0, "magnetic_order": "ferromagnetic", "kind_of_order_is_decided_in_this_method": false}, "notes_on_the_results": {"notes": ["Part of Ce 5d lies far down, among the s bands, which pull its lower mark down to −8.7 eV, and can pull its centre too, which comes out at −2.83 eV, so neither is given as a value.", "Within 1.5 eV of the Fermi level the density of states, per eV and atom and averaged over about 0.1 eV, is highest (6.22) at the upper end of that range. Within 1.5 eV of the Fermi level it is lowest (0.016) at −0.75 eV.", "The remaining notes are on the crystal's structure and ground state.", "The magnetic order is undecided, since the lowest states are too close to rank with confidence."]}, "run_times": {"this_property": ["Our DFT code, r²SCAN+rVV10 single point with density of states (2 atoms, 10×10×10 k-mesh, 19×19×19 k-mesh for the density of states, spin-polarised): 15 s on 4 vCPUs (AMD EPYC)."]}}